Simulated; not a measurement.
{"formula": "TeSeO4", "space_group": "Cc", "property": "point defect", "of": {"defect": "C on O's site", "site": ["O", "4a", 0.498, 0.4528, 0.885]}, "method": {"name": "r²SCAN supercell at one k-point, searched from several starting structures in PBEsol, corrected for its size, and set against HSE06's band edges", "program": "VASP 6.6.1, with our DFT code for the band edges and the permittivity, and pydefect 0.10.1 for the correction", "known_error": "Twenty-four acceptors' levels were 0.26 eV from measured ones on average, and mostly too deep; formation energies were 0.5 eV off for Schottky and Frenkel pairs, nearly all in halides, and a like calculation of neutral oxygen vacancies was 0.8 eV off."}, "notes": ["The band edges are HSE06's, by our DFT code, 4.2 eV apart. Aligned by the mean electrostatic potential, HSE06's valence-band top lies 0.49 eV below r²SCAN's, and its conduction-band bottom 0.32 eV above r²SCAN's, whose gap is 3.39 eV with the supercell's settings. These values leave out spin–orbit coupling, which narrows the ground state's gap by 0.13 eV. Unless it is said below, a deep level stays put while those edges move, so its depth changes by that edge's shift.", "The remaining notes are on the crystal's structure and ground state.", "The gap in r²SCAN is typically 20 to 30% too narrow, by our tests.", "With spin–orbit coupling a gap in r²SCAN is usually too narrow, so it needn't be nearer the real one than the gap without."], "caution": "Some of these results are doubtful; see the notes after them.", "structure": {"cell": {"a": 8.078, "b": 12.558, "c": 4.462, "beta": 123.4}, "sites": [["Te", "4a", 0, 0.1107, 0], ["Se", "4a", 0.0014, 0.3777, 0.2583], ["O", "4a", 0.1881, 0.3902, 0.1809], ["O", "4a", 0.3146, 0.1068, 0.3123], ["O", "4a", 0.498, 0.4528, 0.885], ["O", "4a", 0.4988, 0.2544, 0.8238]], "relaxed_in": "r²SCAN", "starting_structure": "a measured one from the Crystallography Open Database"}, "values": {"stable_charges": null, "transition_levels": null, "formation_energy_with_fermi_level_at_valence_band_top_eV": null, "formation_energy_with_fermi_level_in_mid_gap_eV": null}, "ground_state": {"method": "r²SCAN", "program": "our DFT code", "energy_above_hull_meV_per_atom": 0, "magnetic_order": "none"}, "notes_on_the_results": {"notes": ["Charges from +4 to −2 were calculated, in a supercell of 60 atoms whose images lie 9.8 Å apart. There, at one mean-value k-point, away from Γ, VASP relaxed 22 defect structures with PBEsol, and then, with r²SCAN, the best at each charge that the defect held. A relaxation stops, often at its first step in the second functional, once it is predicted to gain under 4 meV more in the first or 8 meV in the second, and that gain is counted. One that runs out of steps may have up to 50 meV left. The size correction (after Kumagai and Oba) uses a static permittivity taken as 7 to 165 by axis. In our DFT code's perturbation theory with r²SCAN a polar vibration is too near zero in frequency to fix the permittivity, and that vibration is taken as real and very soft. Of three sites it is on the one that is lowest at a charge of −2, by 0.24 and 0.33 eV in PBEsol. Its other charges were started only there, and on another site its levels may differ. Of the eight sites that O has, only three were calculated.", "The defect's levels aren't settled, since at a charge of +4 and −2 the whole cell rearranged. Started from the same rearrangement, the perfect supercell gains nothing that matters in PBEsol, so the rearrangement is the defect's own, and reaches too far for this cell.", "The study goes on without counting those runs of the defect, so none of the numbers below is settled. As the Fermi level rises through the gap, the defect's charge goes from +4 to +3, then 0, then −2. (+4/+3) lies 1.71 eV above the valence-band top and 2.48 eV below the conduction-band bottom. (+3/0) lies 1.83 eV above the valence-band top and 2.36 eV below the conduction-band bottom. It takes more than one electron at once (negative U), and there the charge +2 lies 0.45 eV higher and +1 lies 0.05 eV higher. (0/−2) lies 2.50 eV above the valence-band top and 1.69 eV below the conduction-band bottom. It takes more than one electron at once, but there the charge −1 lies 0.02 eV higher, so near that a negative U isn't shown.", "At a charge of −2, it has 3 Te at 2.01 to 2.11 Å, where O had 2 Te at 1.90 to 2.05 Å, and lies 0.3 Å off the site. At a charge of 0, it has 1 O at 1.20 Å, where O had 2 Te at 1.90 to 2.05 Å, and lies 0.4 Å off the site, and one O atom has moved 1.7 Å towards the defect's site. At a charge of +3, with one unpaired electron and 58% of the atoms' spin on one Se, it has 2 O at 1.21 to 1.32 Å, where O had 2 Te at 1.90 to 2.05 Å, and lies 0.6 Å off the site, and one O atom has moved 2.4 Å off its site. At a charge of +4, it has 2 O at 1.21 to 1.34 Å, where O had 2 Te at 1.90 to 2.05 Å, and lies 0.8 Å off the site, and 2 O atoms have moved 1.6 to 2.0 Å off their sites.", "Formation energy, not settled: 5.81 eV with the Fermi level in mid-gap (−1.40 eV at the valence-band top and 2.44 eV at the conduction-band bottom), under the conditions of growth that favour the defect most, with chemical potentials, counted from the elements at 0 K, of −1.88 eV for C and −1.11 eV for O, in equilibrium with elemental Se, solid Te₃SeO₈ from the Materials Project and solid CO₂ from the Materials Project. Where the energy is below zero, the defect would form until it had moved the Fermi level.", "At a charge of +2 the defect can capture a hole from the valence-band top, which frees 2.28 eV. Its luminescence isn't settled, since its levels aren't, so these numbers are only for information. The atoms then rearrange, by 26.9 amu^½ Å in mass-weighted distance, and give 1.86 eV to phonons, so the emission peaks at 0.43 eV. Of that relaxation, 0.46 eV is the correction for the cell's size, mostly for the ions' polarisation beyond it. The motion and its forces are only those within the cell. An atom moves by 1.5 Å or more, so that distance is too long if a like site lies nearer. By the forces that set off that motion, the phonons' mean energy is 42 meV, and so the Huang–Rhys factor is 44. That makes the band 0.66 eV wide at half its height in the cold, and 0.80 eV at 300 K. The two states' parabolas cross 0.02 eV up, which is the classical barrier to capture without light. Any error in HSE06's gap passes into these energies. This capture is at the level (+3/+2), 2.28 eV above the valence-band top and 1.91 eV below the conduction-band bottom. That isn't among the levels above, since the state at a charge of +2 misses being stable by 0.45 eV where it comes nearest. In that state, it has 1 O at 1.19 Å, where O had 2 Te at 1.90 to 2.05 Å, and lies 0.7 Å off the site, and 2 O atoms have moved 1.4 to 1.5 Å off their sites.", "At a charge of +4 and −2 at least one starting structure didn't settle, or rearranged the whole cell, and is left out.", "These further numbers aren't settled. Another state at a charge of −2 isn't counted, since the whole cell rearranged. If it is counted, then by r²SCAN's own states, at +4, +3, +2, +1, 0, −1 and −2, (0/−2) lies 1.93 eV below the conduction-band bottom.", "No charge more positive than +4 was calculated, though it may reach one, so a level may be missing, and the formation energy too high. Only the nearest neighbours are listed, so longer bonds may be left out.", "The remaining notes are on the crystal's structure and ground state.", "The crystal's structure is within 0.1 Å of space group Ima2.", "The crystal's relaxation began in space group P1 with 12 atoms in the primitive cell, and ended within 0.03 Å of the higher symmetry of space group Cc."]}, "run_times": {"this_property": ["Our DFT code, r²SCAN single point (12 atoms, 45 k-points): 9 s on 4 vCPUs (AMD EPYC).", "Our DFT code, r²SCAN single point (12 atoms, 210 k-points): 10 s on 16 vCPUs (AMD EPYC).", "Our DFT code, HSE06 single point with band energies (12 atoms, 45 k-points, bands at 6 k-points): 77 s on 16 vCPUs (AMD EPYC).", "Our DFT code, r²SCAN single point with band energies (12 atoms, 112 k-points, bands at 4 k-points): 23 s on 4 vCPUs (AMD EPYC).", "Our DFT code, r²SCAN DFPT Γ-point phonons, permittivity and Born charges with their ground state (12 atoms, 45 k-points, 256-point k-mesh for the density and further k-points of its own for the field's response): 62 s on 16 vCPUs (AMD EPYC).", "Our DFT code, r²SCAN DFPT Γ-point phonons with their ground state (12 atoms, 200 k-points): 77 s on 16 vCPUs (AMD EPYC).", "pydefect, finite-size charge corrections, 34 runs: 2 to 7 s each on 4 vCPUs, summing to 1.8 min.", "Its runs, timed or not, include those on the perfect crystal, and any on an element, but not those behind its hull of competing phases."]}}